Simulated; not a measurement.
{"formula": "Y8RuZn2", "space_group": "C2/m", "property": "magnetic moments under pressure", "method": {"name": "r²SCAN, from cells of slightly less and more volume with the shape and atoms relaxed, at 0 K", "program": "dft", "known_error": "In our tests of r²SCAN on three strongly magnetic metals, the net moment's fall with pressure was within 12% of the measured one in two of them, but three times too small in YFe₂, and in 29 crystals whose d ln m/d ln V was 1 or more, another meta-GGA found no magnetic order in half, and typically differed by a factor of two in the rest."}, "caution": "The crystal's structure or ground state is in some doubt; see the notes after the results.", "structure": {"cell": {"a": 17.595, "b": 5.182, "c": 6.756, "beta": 108.31}, "sites": [["Y", "4i", 0.0889, 0, 0.4334], ["Y", "4i", 0.1613, 0, 0.9688], ["Y", "4i", 0.3024, 0, 0.685], ["Y", "4i", 0.4725, 0, 0.2072], ["Ru", "2a", 0, 0, 0], ["Zn", "4i", 0.3168, 0, 0.2796]], "relaxed_in": "r²SCAN", "starting_structure": "a calculated one from the Alexandria database"}, "values": {"log_moment_slope_with_log_volume": 1.27, "hydrostatic_bulk_modulus_GPa": 54.7}, "ground_state": {"method": "r²SCAN", "program": "dft", "energy_above_hull_meV_per_atom": 38, "magnetic_order": "ferromagnetic", "kind_of_order_is_decided_in_this_method": false}, "notes_on_the_results": {"notes": ["With 2% less and more volume (steps of 0.02 in ln V), and the shape and atoms relaxed, in the same magnetic order, the pressure changes by +1.13 and −1.05 GPa, which is a bulk modulus of 54.7 GPa. Each 1% of volume changes a by 0.30%, b by 0.37% and c by 0.29%, and the angles too.", "The integral of the spin density's size, which is 0.13 μB per atom, changes by −2.77% when squeezed and by +2.31% when stretched, so d ln m/d ln V is 1.27. The net moment changes by −0.015 and +0.010 μB per formula unit.", "The remaining notes are on the crystal's structure and ground state.", "The magnetic order is undecided, since a rougher run with opposed spins, which are slight within the atomic spheres, ended near or below parallel spins and wasn't followed up. DFT often gives a metal weak moments that the real one lacks, so this one's may not be real."]}, "run_times": {"this_property": ["r²SCAN relaxation in a fixed cell, 9 runs (11 atoms, 320 k-points, spin-polarised): from 37 s (3 steps) to 3.1 min (5 steps) on 16 vCPUs, summing to 13 min."]}}